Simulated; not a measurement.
{"what": "The passage of one Cs atom through monolayer 1H-WSe₂ with a vacancy of one W and all its six Se neighbours.", "series": ["Metals through monolayer 1H-WSe₂ with a vacancy of one W and all its six Se neighbours (the metal changes)", "Cs through openings in monolayer 1H-WSe₂ (the opening changes)"], "method": "Plane-wave PAW DFT in our DFT code, with a smooth cutoff about 450 eV, Gaussian smearing of 0.01 eV, a dipole correction and a search for lower electronic states at each minimum and top. Structures, and every value that names no other method, are from r²SCAN+rVV10 on Γ alone, at its own lattice constant. The values of HSE06+rVV10, rev-vdW-DF2, RPBE are single points at those structures, and not their own minima or saddles. HSE06's rVV10 has our DFT code's own fitted damping. RPBE has no dispersion. Each value under energies includes the change that r²SCAN+rVV10 gave on a Γ-centred 3×3 k-mesh. The periodic cell is neutral, with one guest, and the sheet free-standing, with no substrate, metal film or field. Energies are static, with no zero-point or thermal terms, and with collinear spin and no spin–orbit coupling.", "search": "The learned potential PET-MAD-S 1.6 proposed the structures: it dropped the atom on up to ten spots of each face (or of one, where they're alike) and put it at 16 random places in the sheet, all within 3.9 Å of the defect's middle, and relaxed 3 ways through, of which 1 had its minima relaxed in DFT. The minima and tops given here were then relaxed in r²SCAN+rVV10, with every atom free and the cell fixed, the tops by a climbing elastic band. The atom was also dropped into the widest channel in r²SCAN+rVV10 itself. The path is the lowest over all those hops, which may be joined through copies by symmetry. Hops that looked far lower than the highest weren't climbed. No path was tried on which the atom stays behind in place of one of the sheet's, so a lower route may exist.", "lab_check": "The barriers are unchecked, as we found no measured one for a metal's passage through a known opening. Against related measurements, mostly on supported sheets or bulk crystals, r²SCAN+rVV10 missed two of our marks. Taking a top under the free atom's energy plus 0.3 eV as passable, it gave 4 of 5 reported outcomes (3 of them inferred with DFT's help), but not the only one that was blocked, Au at bilayer silica. For K on graphene it gave a binding 46% (0.46 eV) stronger, and a height just over 7% lower, than those on graphite, against marks of 25% and 7%. It met our marks on 6 bond lengths in graphene's holes (1.2% off on average; 4 are EXAFS fits of N-doped carbon powders) and on adatoms' sites and magnetism (5 of 6 right, but not Co's site).", "known_errors": "The search can miss a lower path or minimum. A second one, with other random starts and twice the effort, moved 5 of 58 random cases' barriers by over 0.1 eV: one down by 0.4 eV (53%), and four up by 8 to 14%. Another learned potential led DFT to a barrier over 0.1 eV lower in 2 of 27 (by 4 to 5%), and to such a deeper minimum in 1 of 28 (by 7% of its binding). Cells about twice as large moved 10 barriers by 0.05 eV on average (1.5% of their mean, but 45% of the smallest), and their binding energies by up to 7%, though the cases that depend most on the k-mesh weren't among them. In 4 cases VASP, on the same structures, differed by up to 0.02 eV in the barrier (at most 8%) and up to 0.13 eV in the binding energy (29% of that one).", "definitions": "A minimum counts if the guest has pulled none of the sheet's atoms from its place and lies within 4.7 Å of the defect's axis, or else only where no other was found. A landing is the lowest such one that an atom dropped from that side relaxed into, which can lie within the sheet, or at which the proposed paths stopped at over 2.2 Å from the middle on that side, if the way from there has the same top. A barrier is the path's top over that landing, so it leaves out the energy to get away again afterwards. The binding energy is the free atom's and the empty sheet's, less that of the deepest minimum that counts, which needn't lie on the path. A height is over the sheet's middle plane, as that lies about the atom. The solid metal is bcc Cs.", "empty_sheet": {"cell": "W26Se48", "unstrained_lattice_constant_A": 3.299, "faces_are_alike": true, "widest_straight_channel_radius_to_the_nuclei_A": 3.27, "cell_moment_muB": {"r²SCAN+rVV10": 0.0, "HSE06+rVV10": 0.0, "rev-vdW-DF2": 0.0, "RPBE": 0.0}, "highest_filled_and_lowest_empty_level_from_the_upper_vacuum_eV": {"r²SCAN+rVV10": [-5.24, -4.92], "HSE06+rVV10": [-5.53, -4.79]}, "about": "This is the lowest form that was found from starts near the plain cut. One whose atoms have hopped to other sites could be lower.", "largest_move_as_the_opening_relaxed_A": 0.46}, "free_atom_moment_muB": {"r²SCAN+rVV10": 1.0, "HSE06+rVV10": 1.0, "rev-vdW-DF2": 1.0, "RPBE": 1.0}, "outcome": "In r²SCAN+rVV10 the opening holds the atom 2.3 eV more tightly than the perfect sheet does, so getting away costs more than passing.", "energies": {"barrier_from_above_eV": {"r²SCAN+rVV10": 1.32, "HSE06+rVV10": 1.12, "rev-vdW-DF2": 1.11, "RPBE": 1.48}, "binding_energy_eV": {"r²SCAN+rVV10": 3.73, "HSE06+rVV10": 3.73, "rev-vdW-DF2": 3.43, "RPBE": 2.89}, "top_over_the_free_atom_eV": {"r²SCAN+rVV10": -2.41, "HSE06+rVV10": -2.61, "rev-vdW-DF2": -2.32, "RPBE": -1.42}, "deepest_minimum_over_the_solid_metal_eV": {"r²SCAN+rVV10": -2.95}, "top_over_the_solid_metal_eV": {"r²SCAN+rVV10": -1.63}, "deepest_minimum_over_an_adatom_on_the_perfect_sheet_eV": {"r²SCAN+rVV10": -2.26, "HSE06+rVV10": -2.31, "rev-vdW-DF2": -2.31, "RPBE": -2.27}, "top_over_an_adatom_on_the_perfect_sheet_eV": {"r²SCAN+rVV10": -0.95, "HSE06+rVV10": -1.19, "rev-vdW-DF2": -1.2, "RPBE": -0.79}}, "agreement": {"barrier_from_above": "The 4 functionals span 0.37 eV (28% of r²SCAN+rVV10's value), and agree on the sign.", "binding_energy": "The 4 functionals span 0.84 eV (23% of r²SCAN+rVV10's value), and agree on the sign.", "top_over_the_free_atom": "The 4 functionals span 1.19 eV (49% of r²SCAN+rVV10's value), and agree on the sign."}, "rates": {"about": "log₁₀ of the passages a second of an atom at the upper landing, by Arrhenius's law with an assumed, and not calculated, attempt frequency of 10¹³ per second. It leaves out getting away on the far side, and the atom's leaving by easier ways.", "at_100_C": {"r²SCAN+rVV10": -4.8, "HSE06+rVV10": -2.1, "rev-vdW-DF2": -2.0, "RPBE": -7.0, "spread_in_decades": 5.0}, "at_400_C": {"r²SCAN+rVV10": 3.1, "HSE06+rVV10": 4.6, "rev-vdW-DF2": 4.7, "RPBE": 1.9, "spread_in_decades": 2.8}}, "landing_from_above": {"height_A": 2.93, "nearest_neighbours_A": {"Se": [3.57, 3.61, 3.61]}, "guest_hirshfeld_moment_muB": 0.0, "guest_bader_charge_e": 0.84, "largest_move_of_a_sheet_atom_A": 0.07, "cell_moment_muB": {"r²SCAN+rVV10": 1.0, "HSE06+rVV10": 1.0, "rev-vdW-DF2": 1.0, "RPBE": 1.0}, "highest_filled_and_lowest_empty_level_from_the_upper_vacuum_eV": {"r²SCAN+rVV10": [-4.74, -4.54], "HSE06+rVV10": [-5.01, -4.35]}}, "top_of_the_path": {"height_A": -0.0, "nearest_neighbours_A": {"W": [3.32, 3.32, 3.32, 3.32, 3.32, 3.32], "Se": [3.73, 3.73, 3.74, 3.74, 3.74, 3.74]}, "guest_hirshfeld_moment_muB": 0.02, "guest_bader_charge_e": 0.59, "largest_move_of_a_sheet_atom_A": 0.06, "cell_moment_muB": {"r²SCAN+rVV10": 1.0, "HSE06+rVV10": 1.0, "rev-vdW-DF2": 1.0, "RPBE": 1.0}, "highest_filled_and_lowest_empty_level_from_the_upper_vacuum_eV": {"r²SCAN+rVV10": [-5.26, -5.16], "HSE06+rVV10": [-5.53, -5.11]}, "energy_of_bending_the_sheet_alone_eV": 0.11}, "path": {"about": "From above to below, in r²SCAN+rVV10, without the finer mesh. Energies count from the landing from above, and the images' include the smearing's entropy.", "steps": [{"minimum_eV": 0.0, "height_A": 2.93, "nearest_neighbours_A": {"Se": [3.57, 3.61, 3.61]}}, {"hop": "climbed", "top_eV": 1.33, "images_height_A": [2.93, 2.22, 1.48, 0.73, -0.0, -0.74, -1.38, -2.14, -2.93], "images_eV": [0.0, 0.32, 1.09, 1.31, 1.33, 1.31, 1.17, 0.4, 0.0], "images_cell_moment_muB": [1.0, 1.0, 1.0, 1.0, 1.0, 1.0, 1.0, 1.0, 1.0]}, {"minimum_eV": 0.0, "height_A": -2.93, "nearest_neighbours_A": {"Se": [3.57, 3.61, 3.61]}}], "crosses_this_far_from_the_axis_A": 0.0}, "structures": {"about": "Cartesian positions in Å, from r²SCAN+rVV10, of the guest and of 24 of the sheet's atoms about its way.", "cell": [[14.846, 8.572, 0.0], [-14.846, 8.572, 0.0], [0.0, 0.0, 17.0]], "empty": ["W 3.24 -0.38 0.00", "Se 4.90 -1.01 1.70", "Se 4.90 -1.01 -1.70", "Se -2.94 1.70 1.58", "Se -2.94 1.70 -1.58", "W -1.34 2.98 0.00", "Se -1.60 4.74 1.70", "Se -1.60 4.74 -1.70", "W 1.35 2.98 0.00", "Se 2.91 1.67 1.58", "Se 2.91 1.67 -1.58", "Se 1.60 4.74 1.71", "Se 1.60 4.74 -1.71", "W -1.91 -2.66 0.00", "Se 0.01 -3.35 1.58", "Se 0.01 -3.35 -1.58", "W 1.95 -2.62 0.00", "Se 3.32 -3.74 1.70", "Se 3.32 -3.74 -1.70", "Se -3.31 -3.75 1.71", "Se -3.31 -3.75 -1.71", "Se -4.90 -0.99 1.70", "Se -4.90 -0.99 -1.70", "W -3.25 -0.33 0.00"], "landing_from_above": ["Cs -0.02 0.01 2.93", "W 3.24 -0.33 -0.02", "Se 4.90 -1.00 1.68", "Se 4.91 -0.99 -1.72", "Se -2.89 1.67 1.60", "Se -2.88 1.66 -1.58", "W -1.29 2.99 0.01", "Se -1.58 4.75 1.70", "Se -1.57 4.75 -1.70", "W 1.28 2.98 0.01", "Se 2.89 1.67 1.59", "Se 2.90 1.69 -1.59", "Se 1.58 4.75 1.70", "Se 1.57 4.75 -1.69", "W -1.94 -2.61 0.01", "Se 0.00 -3.34 1.59", "Se -0.01 -3.36 -1.59", "W 1.91 -2.64 -0.02", "Se 3.31 -3.74 1.68", "Se 3.31 -3.76 -1.72", "Se -3.32 -3.74 1.70", "Se -3.33 -3.73 -1.69", "Se -4.90 -1.01 1.70", "Se -4.90 -1.01 -1.70", "W -3.23 -0.37 0.01"], "top_of_the_path": ["Cs 0.00 0.00 0.00", "W 3.30 -0.37 0.00", "Se 4.93 -1.02 1.71", "Se 4.93 -1.01 -1.71", "Se -2.93 1.69 1.58", "Se -2.93 1.69 -1.58", "W -1.33 3.04 0.00", "Se -1.59 4.78 1.71", "Se -1.58 4.78 -1.71", "W 1.33 3.04 0.00", "Se 2.93 1.69 1.58", "Se 2.93 1.69 -1.58", "Se 1.59 4.78 1.71", "Se 1.58 4.78 -1.71", "W -1.97 -2.67 0.00", "Se 0.00 -3.39 1.58", "Se 0.00 -3.39 -1.58", "W 1.97 -2.67 0.00", "Se 3.35 -3.76 1.71", "Se 3.34 -3.76 -1.71", "Se -3.35 -3.76 1.71", "Se -3.34 -3.76 -1.71", "Se -4.93 -1.02 1.71", "Se -4.93 -1.02 -1.71", "W -3.30 -0.37 0.00"]}, "run_times": ["relaxation with r²SCAN+rVV10 in our DFT code (3 atoms): 8 s on 8 vCPUs (AMD EPYC).", "starting structures, relaxed by the learned potential PET-MAD-S 1.6 (74 atoms): 56 s on 4 vCPUs (AMD EPYC).", "r²SCAN+rVV10 relaxations in our DFT code, with searches for lower electronic states, 21 runs (74 to 75 atoms): 379 to 1,868 s each on 16 vCPUs (AMD EPYC, Intel Xeon).", "a search for resting places and paths, by the learned potential PET-MAD-S 1.6 (75 atoms): 747 s on 8 vCPUs (AMD EPYC).", "r²SCAN+rVV10 climbing elastic band in our DFT code, with a search for lower electronic states at its top (75 atoms): 4,124 s on 16 vCPUs (Intel Xeon).", "single points in our DFT code, with searches for lower electronic states, by r²SCAN+rVV10, rev-vdW-DF2, RPBE, 4 runs (1 to 75 atoms): 65 to 2,290 s each on 16 vCPUs (AMD EPYC, AMD EPYC 9755).", "HSE06+rVV10 single point in our DFT code, started from r²SCAN+rVV10's, with searches for lower electronic states, 2 runs (75 atoms): 133 to 207 s each on one H100.", "single points in our DFT code, with searches for lower electronic states, by r²SCAN+rVV10 (74 atoms): 517 s on 16 vCPUs (AMD EPYC 9755).", "HSE06+rVV10 single point in our DFT code, started from r²SCAN+rVV10's, with searches for lower electronic states, 2 runs (1 to 74 atoms): 26 to 120 s each on one H200.", "r²SCAN+rVV10 relaxation of the solid metal in our DFT code (1 atoms): 25 s on 8 vCPUs (Intel Xeon)."]}